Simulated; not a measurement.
{"property": "XPS core-level shifts at a defect", "host": "quartz-type GeO₂", "formula": "GeO2", "space_group": "P3_121", "defect": "B on a site of Ge", "symbol": "B_Ge(-1)", "charge": -1, "series": ["Core-level shifts of the host's atoms around a guest on a site of Ge in quartz-type GeO₂"], "method": "Every value is calculated by DFT, and not measured, in the plane-wave PAW program VASP 6.6.1. The cell has 126 sites, on a lattice from r²SCAN in our DFT code, with one mean-value k-point, a cutoff of 410 eV, a finer grid for the density than usual and the PAW files B_GW, Ge_d_GW and O. The start is the lowest state of this charge in an earlier search of many sites, shapes and spins, in r²SCAN and HSE06. Its relaxation is in the meta-GGA r²SCAN, as a closed shell. That state's bonds, charges and core levels are used to choose at most three atoms, within 5.5 Å of the defect. On that structure, r²SCAN, the screened hybrid HSE06 and the GGA PBEsol give each one's binding energy as the difference of two total energies (ΔSCF), without and with a whole core hole. Its electron leaves the cell, the valence electrons relax, and the atoms and the other core electrons are held. The hole has no spin, and there is no spin–orbit coupling. Such an energy holds a constant of the PAW file, so only its shift is given, from a reference in the same supercell. Our own code aligns each cell with the perfect one by its far atoms' core levels, and takes out the potential of a charged defect's images, as Kumagai and Oba's point charges (Phys. Rev. B 89, 195205) in the crystal's calculated static permittivity. Bader charges are from critic2, with the smooth valence density summed in the whole density's basins, so they can differ from all-electron ones. The warm-ups start from neutral atoms' density, which in a charged cell draws a harmless warning from VASP's mixer (BRMIX).", "definitions": "A positive shift is to a higher binding energy. It's that between two peaks of one sample, with one Fermi level, in the limit of few defects. A defect that moves the Fermi level also moves all the peaks together, which isn't counted. A charged defect's own potential is counted, with no screening by free carriers or by a nearby defect of the other sign. The initial-state part is from the Kohn–Sham core level in the ground state, and the screening part is the rest, which is negative where the electrons screen the hole better than at the reference. The final state is the one that an SCF with a closed shell reached, and there are no satellites, widths or intensities. Few atoms lie beside a dilute defect, so a shift doesn't show that its peak could be seen. A small v is a vacancy.", "lab_check": "This method missed its lab check, whose mark was a mean miss of 25%. On 36 shifts of a host's atom with one or two known bonds changed, r²SCAN's mean miss was 0.63 eV, or 56% of the measured shifts' mean size (59% in HSE06 and 52% in PBEsol). Of the 34 that were measured at 0.3 eV or more, it gave 33 the right sign and 1 almost no shift, but it gave the smaller shift of Si–H in silicon the wrong sign. All are lines of O, C, Si, Ge or As, so no metal's line was checked, and none was measured at a lone defect in a bulk crystal. They are of the same bond at a surface, at an interface or in a film, where its strain, screening and charge differ. Our shift was too large in 13 of the 14 where our defect was charged (mostly O–H), and too small in 15 of the 22 where it was neutral. On 6 shifts between two forms of a guest, mostly in heavily doped or implanted samples, r²SCAN's mean miss was 2.55 eV (89%), with every sign right. Most of that miss is from two shifts in SiO₂ between forms of opposite charge, which it made about 2.5 times too large.", "known_error": "In our tests in r²SCAN, a cell about twice as large moved 35 shifts at 16 charged defects by a mean 0.02 eV (1.5% of their mean size) and at most 0.08, and 12 shifts at 6 neutral ones by a mean 0.04 eV (6%) and at most 0.15, at a deep defect in silicon. A cutoff of 600 eV with harder PAW files for the light elements moved 20 shifts by a mean 0.01 eV (0.7%). Like atoms' core levels in the perfect cells differ by up to 0.04 eV, and mostly by under 0.01, so a shift of under 0.1 eV means little. Searching 61 defects again, with three times the random moves, found a lower state at 7 of their 183 stable charges (4%).", "notes": ["B's own line isn't given, as this defect is the reference for B's other forms in this crystal."], "lines": [{"line": "O 1s", "atom": "O2", "which": "the O whose bonds the defect changes most, or one of several such, which is on or near a site of its own, 1.5 Å from the nearest part of the defect", "neighbours_in_r²SCAN": "1 B at 1.48 Å and 1 Ge at 1.72 Å", "Bader_charge_in_r²SCAN_e": -1.38, "against": "the line of O in the perfect crystal", "shift_eV": {"r²SCAN": -1.45, "HSE06": -1.51, "PBEsol": -1.39}, "agreement_between_methods": "The three methods agree on the sign. They span 0.12 eV, or 8% of their mean size.", "parts_in_r²SCAN_eV": {"initial_state": -1.65, "screening": 0.2}, "alignment_and_images_included_in_r²SCAN_eV": -0.6, "reference_sites_in_r²SCAN": [{"neighbours": "2 Ge at 1.75 to 1.76 Å", "Bader_charge_e": -1.26}]}, {"line": "Ge 2p", "atom": "Ge6", "which": "of the Ge at and around the defect, the one with the largest initial-state shift, which is on or near a site of its own, 2.9 Å from the nearest part of the defect", "neighbours_in_r²SCAN": "4 O at 1.72 to 1.78 Å", "Bader_charge_in_r²SCAN_e": 2.51, "against": "the line of Ge in the perfect crystal", "shift_eV": {"r²SCAN": -0.84, "HSE06": -0.86, "PBEsol": -0.83}, "agreement_between_methods": "The three methods agree on the sign. They span 0.03 eV, or 4% of their mean size.", "parts_in_r²SCAN_eV": {"initial_state": -0.85, "screening": 0.01}, "alignment_and_images_included_in_r²SCAN_eV": -0.58, "reference_sites_in_r²SCAN": [{"neighbours": "4 O at 1.75 to 1.76 Å", "Bader_charge_e": 2.52}]}], "structure_in_r²SCAN": {"shape": "One B lies on a 4-fold site of Ge, with 4 O at 1.48 to 1.49 Å.", "largest_force_eV_per_Å": 0.02, "triplet_above_the_closed_shell_at_this_structure_and_k_point_eV": 4.0, "nearest_and_most_shifted_atoms": {"columns": "atom, x, y and z (Å from the defect's middle), Bader charge (e), and initial-state shift (eV; Ge 2p and O 1s) from its own site in the perfect crystal, or for one of the defect's own atoms from its reference", "rows": ["B1 0.000 0.000 0.000 +2.42 –", "O2 -0.566 -1.319 -0.344 -1.38 -1.65", "O3 1.424 -0.173 0.350 -1.38 -1.64", "O4 -0.164 0.874 -1.198 -1.38 -1.59", "O5 -0.677 0.590 1.192 -1.38 -1.59", "Ge6 -1.465 -1.793 -1.737 +2.51 -0.85", "Ge7 2.285 0.375 1.739 +2.51 -0.85", "Ge8 0.823 2.171 -1.757 +2.51 -0.80", "Ge9 -2.294 0.385 1.753 +2.51 -0.81", "O10 1.911 2.692 -0.469 -1.26 -0.73", "O11 -3.291 -0.298 0.467 -1.26 -0.73", "O12 -0.536 -2.384 2.434 -1.26 -0.64", "O13 2.351 -0.716 -2.448 -1.26 -0.63", "O14 -2.620 -0.646 -2.412 -1.26 -0.74", "O15 1.874 1.954 2.406 -1.26 -0.74", "O16 -0.489 -2.291 -3.140 -1.26 -0.68"]}, "primitive_cell_Å": ["4.9873 0.0000 0.0000", "-2.4936 4.3191 0.0000", "0.0000 0.0000 5.6746"], "supercell_matrix": [[0, 1, -2], [2, -1, 0], [-3, -2, 0]], "nearest_image_Å": 12.4}, "run_times": ["r²SCAN relaxation in VASP, with core levels and a triplet's single point (126 atoms): 2,136 s on 16 vCPUs (AMD EPYC).", "r²SCAN relaxation of the perfect cell in VASP, with core levels (126 atoms): 855 s on 16 vCPUs (AMD EPYC).", "r²SCAN single point in VASP, and its Bader charges in critic2, 2 runs (126 atoms): 257 to 512 s each on 16 vCPUs (AMD EPYC).", "r²SCAN single points without a core hole and with each, in VASP, from a semilocal warm-up, 3 runs (126 atoms): 599 to 727 s each on 16 vCPUs (AMD EPYC).", "HSE06 single point without a core hole, in VASP, from a semilocal warm-up, 2 runs (126 atoms): 1,327 to 1,549 s each on 16 vCPUs (AMD EPYC).", "HSE06 single point with a core hole, in VASP, from a semilocal warm-up, 4 runs (126 atoms): 978 to 1,567 s each on 16 vCPUs (AMD EPYC).", "PBEsol single points without a core hole and with each, in VASP, from a semilocal warm-up, 3 runs (126 atoms): 282 to 406 s each on 16 vCPUs (AMD EPYC).", "PBEsol single point without a core hole, in VASP, from a semilocal warm-up (126 atoms): 123 s on 16 vCPUs (AMD EPYC)."]}